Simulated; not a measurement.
{"formula": "SrGa2O4", "space_group": "P2_1/c", "property": "relaxed structure and formation energy", "method": {"name": "r²SCAN", "program": "dft", "known_error": "On oxides and halides in our tests, it missed measured formation enthalpies by 0.07 eV per atom and volumes by 1% on average. Its competing phases and elements may have used any of our builds. Put on one zero, their energies agreed within 0.13 meV per atom in nine of ten, but about one magnetic run in fifty ended in another state."}, "notes": ["A learned potential took the relaxation's first steps, and DFT finished it. No distortion of lower symmetry was looked for, except any that an order of spins or orbitals brings, so the crystal may be unstable against one.", "The hull is built from a list of measured and predicted phases of these elements, in the same method. Most of those were relaxed by a learned potential and then loosely by DFT, which in a few left the potential's cell as it was.", "A label such as Sr1 counts that element's sites, in the structure's order.", "The formation energy is relative to fcc Sr (ferromagnetic in r²SCAN, unlike the real metal; the moments lower that metal by about 8 meV per Sr atom), α-Ga and O₂ molecules.", "The gap in r²SCAN is typically 20 to 30% too narrow, by our tests."], "structure": {"cell": {"a": 8.387, "b": 8.99, "c": 10.687, "beta": 93.98}, "sites": [["Sr", "4e", 0.0041, 0.2119, 0.3692], ["Sr", "4e", 0.4639, 0.7374, 0.151], ["Ga", "4e", 0.1777, 0.0559, 0.1402], ["Ga", "4e", 0.2201, 0.5645, 0.3697], ["Ga", "4e", 0.2945, 0.1078, 0.6206], ["Ga", "4e", 0.3043, 0.5948, 0.8901], ["O", "4e", 0.0212, 0.0114, 0.8203], ["O", "4e", 0.1524, 0.2439, 0.076], ["O", "4e", 0.2173, 0.5647, 0.0419], ["O", "4e", 0.2261, 0.7495, 0.2926], ["O", "4e", 0.2594, 0.5859, 0.5395], ["O", "4e", 0.2829, 0.0792, 0.2983], ["O", "4e", 0.3516, 0.0585, 0.7859], ["O", "4e", 0.4903, 0.161, 0.5669]], "relaxed_in": "r²SCAN", "before_relaxation": {"source": "a calculated one from the Materials Project", "space_group": "P2_1/c", "cell": {"a": 8.396, "b": 9.012, "c": 10.71, "beta": 94}, "sites": [["Sr", "4e", 0.0044, 0.2119, 0.3685], ["Sr", "4e", 0.4641, 0.7375, 0.1508], ["Ga", "4e", 0.1777, 0.056, 0.1397], ["Ga", "4e", 0.2207, 0.5647, 0.3697], ["Ga", "4e", 0.2938, 0.1075, 0.6202], ["Ga", "4e", 0.3044, 0.5945, 0.8899], ["O", "4e", 0.0214, 0.0114, 0.8202], ["O", "4e", 0.1514, 0.244, 0.0754], ["O", "4e", 0.2165, 0.5652, 0.0418], ["O", "4e", 0.2265, 0.7496, 0.2922], ["O", "4e", 0.2607, 0.5858, 0.5396], ["O", "4e", 0.2828, 0.0796, 0.2981], ["O", "4e", 0.3519, 0.0588, 0.7857], ["O", "4e", 0.49, 0.1609, 0.5663]]}}, "values": {"formation_energy_eV_per_atom": -2.46, "energy_above_hull_meV_per_atom": 0, "cohesive_energy_eV_per_atom": 5.15, "band_gap_eV": 3.85, "gap_is_direct": true, "least_direct_gap_eV": 3.85, "density_g_per_cm3": 4.81, "volume_Å3_per_atom": 14.35, "magnetic_order": "none", "dimensions_of_bonding": 3, "is_polar": false, "nearest_neighbours_Å": {"Ga–O": 1.83, "Sr–O": 2.46}, "neighbours": {"Sr1": "7 O at 2.49 to 3.07 Å [2 more O at 3.46 to 3.51 Å]", "Sr2": "8 O (6 at 2.46 to 2.78 and 2 at 3.15 to 3.20 Å) [1 more O at 3.70 Å]", "Ga1, Ga2, Ga3 and Ga4": "4 O at 1.83 to 1.86 Å [GaO₄ tetrahedron, angles 101 to 123°]", "O1, O3, O4 and O6": "2 Ga at 1.84 to 1.86 Å (112 to 129° apart) and 2 Sr at 2.52 to 2.85 Å", "O2": "2 Ga at 1.83 Å (121° apart) and 1 Sr at 2.49 Å", "O5, O7 and O8": "2 Ga at 1.83 to 1.85 Å (117 to 132° apart) and 2 Sr (1 at 2.46 to 2.57 and 1 at 3.07 to 3.20 Å)"}, "shortest_distances_of_other_pairs_Å": {"Ga–Ga": 3.07, "Sr–Ga": 3.25, "Sr–Sr": 3.92}, "lowest_mixture_of_other_formulas": [{"formula": "Sr3Ga4O9", "space_group": "P-1", "share_of_atoms": 0.571, "formation_energy_eV_per_atom": -2.548, "structure_is_from": "the Materials Project"}, {"formula": "SrGa4O7", "space_group": "C2/c", "share_of_atoms": 0.429, "formation_energy_eV_per_atom": -2.302, "structure_is_from": "the Materials Project"}], "energy_above_that_mixture_meV_per_atom": -17}, "measured": ["Measured on SrGa2O4 (phase not stated): optical gap 4.7 eV (optical absorption).", "Measured: volume 14.42 Å³/atom (diffraction)."], "notes_on_the_results": {"notes": ["Through its 7 O, Sr1 shares a face with 1 Sr, edges with 3 Ga, and corners with 3 Sr and 8 Ga. Through its 8 O, Sr2 shares a face with 1 Sr, edges with 5 Ga, and corners with 5 Sr and 6 Ga. Through their 4 O, Ga1 and Ga3 each share edges with 2 Sr, and corners with 3 Sr and 4 Ga (Ga–O–Ga 112 to 132°). Through their 4 O, Ga2 and Ga4 each share edges with 2 Sr, and corners with 4 Sr and 4 Ga (Ga–O–Ga 112 to 132°).", "Another structure of this formula, one from the Materials Project in space group P2_1/c too, is level with the crystal, and its volume is about 2% smaller.", "No moments survive from a start with parallel spins.", "The band gap is direct, at Γ."]}, "run_times": {"relaxation_and_ground_state": ["The learned potential PET-MAD, first guess at the structure, which DFT may not use (56 atoms): 24 s on 4 vCPUs (Intel Xeon).", "r²SCAN single point, 2 runs (56 atoms): 17 s (12 k-points, spin-polarised) and 20 s (54 k-points) on 16 vCPUs (AMD EPYC).", "r²SCAN relaxation (56 atoms, 12 k-points, 4 steps): 18 s on 16 vCPUs (AMD EPYC).", "r²SCAN single point with band energies, 2 runs (56 atoms, 12 k-points): 9 s (bands at 5 k-points) and 34 s (bands at 59 k-points) on 16 vCPUs (AMD EPYC).", "Together these used 28 vCPU-minutes."]}}